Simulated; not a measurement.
{"material": "amorphous Si₆₂H₃₀C₈ at 1.875 g/cm³", "family": "covalent amorphous films", "design": {"base": "Si", "second": "H", "second_percent": 30, "third": "C", "third_percent": 8, "fourth": null, "fourth_percent": 0, "packing": 85}, "nominal_atomic_percent": {"C": 8.0, "H": 30.0, "Si": 62.0}, "method": "One cell of this glass, which learned potentials quenched from the melt and DFT then relaxed. One cell's values scatter about the glass's. Springs hindered gas molecules from forming while it was hot, and where there is Si they also hinder any O from bonding to C or H. The density is an input. So fast a quench leaves far more dangling bonds than a real film has, and the composition may really crystallise or unmix. VASP then calculated the cells in r²SCAN+rVV10 at one k-point, without spin. A cell counts as relaxed if no force is over 0.15 eV/Å. A learned potential proposes how the ions follow a strain or a field, and directions in which it slides are pinned. That can leave one cell's modulus a fifth too high. The moduli are Voigt's averages, an upper bound. Neighbours are counted within 0.4 Å of the sum of their covalent radii but not across four-membered rings, and their means are over the atoms other than hydrogen. The mean bond length averages each kind of bond's median, and leaves out bonds to hydrogen. The formation energy is from the elements' crystals and molecules, whose runs had their own cutoff and k-meshes, with no correction. The electrons' responses are plain r²SCAN's. The spectrum is of independent electrons on a finer mesh, with the empty bands raised by HSE06's shift. The index is at 633 nm, from ε∞ in a finite field, with that spectrum's dispersion. A defect's absorption can pull a cell's index below √ε∞.", "check_against_measurements": {"summary": "Against measurements on deposited films, at their measured densities, this method's mean error, and its root-mean-square error in a change, were: Young's modulus 15% high and 31% (9 cases, and 4 with no value); index 31% high and 76% (10 cases, and 7 with no value); dielectric constant κ 4% low and 23% (13 cases, and 1 with no value). Over amorphous materials of all sorts, they were 1% high and 2% for 50 bond lengths, and 1% high and 13% for 53 coordination numbers. The index did no better than predicting no change. No formation energy or thermal conductivity was compared.", "properties": {"Young's modulus": {"bar": "missed, with an error in a change of 31%, against a bar of 22% and 143% for predicting no change", "least_change_taken_as_resolved": "37%"}, "dielectric constant κ": {"bar": "missed, with an error in a change of 23%, against a bar of 15% and 40% for predicting no change", "least_change_taken_as_resolved": "27%"}, "mean bond length": {"bar": "missed, with an error in a change of 2.7% among films, against a bar of 2% and 22% for predicting no change", "least_change_taken_as_resolved": "4%"}, "mean coordination number": {"bar": "missed, with an error in a change of 13% (15% among films), against a bar of 10% and 69% for predicting no change", "least_change_taken_as_resolved": "17%"}}, "failed": {"refractive index": "an error in a change of 76%, against a bar of 3.5% and 18% for predicting no change"}}, "caution": "Some of these results are doubtful; see the notes after them.", "atoms_in_the_cell": {"C": 10, "H": 38, "Si": 78}, "density_g_per_cm3": 1.875, "youngs_modulus_gpa": 67.926, "mean_coordination": 3.932, "mean_bond_length_angstrom": 2.348, "formation_energy_ev_per_atom": 0.175, "pressure_gpa": -2.281, "bulk_modulus_gpa": 38.533, "shear_modulus_gpa": 28.157, "hse06_gap_between_levels_at_gamma_ev": 0.355, "failures": ["It gave no response to a field. Its gap in r²SCAN is under 0.25 eV, which is too narrow for a finite field."], "structure_from_the_learned_potential": {"cubic_cell_side_angstrom": 12.766, "positions_angstrom": {"C": [[3.868, 6.704, 1.166], [3.039, 8.896, 11.278], [2.287, 4.568, 4.273], [0.163, 12.54, 0.167], [3.79, 5.22, 1.489], [3.988, 11.437, 3.092], [2.522, 1.782, 1.843], [0.876, 10.321, 6.195], [2.705, 7.504, 1.728], [2.334, 10.356, 6.442]], "H": [[0.424, 11.713, 12.275], [4.645, 10.597, 2.864], [3.381, 2.048, 2.46], [4.82, 7.113, 1.52], [2.951, 11.145, 2.93], [1.964, 5.278, 12.348], [0.362, 7.002, 3.807], [2.143, 5.571, 3.881], [2.468, 2.445, 0.979], [1.771, 7.219, 1.235], [2.758, 11.31, 6.106], [4.123, 11.743, 4.13], [2.042, 9.275, 11.512], [3.884, 6.833, 0.084], [1.519, 4.356, 5.014], [2.762, 4.864, 1.478], [4.236, 12.276, 2.447], [9.583, 0.15, 6.874], [2.935, 11.374, 0.075], [6.386, 9.332, 0.586], [3.581, 8.786, 12.216], [4.867, 12.149, 6.868], [0.461, 12.276, 1.178], [0.584, 12.121, 3.172], [2.624, 0.755, 1.504], [4.198, 4.986, 2.47], [12.713, 4.975, 2.559], [3.267, 4.495, 4.738], [2.579, 7.339, 2.796], [2.931, 8.897, 4.242], [1.612, 1.871, 2.438], [0.766, 0.635, 12.634], [4.461, 6.744, 3.801], [0.552, 9.393, 1.152], [2.842, 8.578, 1.585], [2.214, 3.835, 3.477], [2.932, 7.913, 10.822], [4.346, 4.619, 0.764]], "Si": [[11.344, 3.059, 10.029], [5.826, 6.816, 4.383], [11.796, 4.516, 6.564], [11.224, 9.638, 11.341], [7.678, 10.696, 5.229], [5.767, 2.702, 12.575], [4.579, 5.576, 10.293], [5.378, 3.325, 10.379], [11.111, 3.84, 12.256], [8.942, 4.942, 12.257], [0.979, 5.216, 7.566], [6.83, 0.062, 10.566], [8.495, 2.088, 0.879], [7.444, 5.693, 2.888], [8.927, 8.163, 7.43], [6.348, 7.157, 11.028], [2.578, 7.078, 6.938], [8.703, 4.347, 4.389], [0.472, 2.867, 8.699], [2.908, 0.689, 10.326], [0.679, 6.403, 9.656], [11.445, 7.329, 10.569], [11.97, 12.231, 3.726], [12.573, 11.813, 6.014], [2.306, 2.953, 10.088], [6.6, 7.918, 7.401], [9.217, 9.297, 3.886], [1.228, 8.256, 8.381], [10.63, 0.849, 10.571], [11.742, 11.602, 9.764], [7.313, 4.112, 0.998], [10.337, 4.505, 8.373], [12.381, 9.088, 6.828], [10.617, 5.708, 4.957], [8.749, 10.512, 7.559], [7.657, 3.432, 9.898], [9.779, 1.598, 6.56], [8.542, 3.153, 7.782], [4.862, 0.872, 7.094], [9.127, 1.925, 4.329], [1.188, 12.33, 9.077], [12.071, 6.147, 3.208], [10.958, 6.108, 12.48], [8.463, 1.639, 11.203], [10.619, 10.665, 2.517], [7.482, 0.11, 1.668], [10.903, 7.359, 1.6], [10.385, 8.0, 5.594], [8.911, 10.029, 11.768], [10.835, 2.278, 1.261], [2.838, 3.624, 7.838], [5.064, 1.174, 9.401], [8.051, 5.739, 10.294], [7.392, 0.255, 4.1], [11.064, 10.911, 7.606], [9.772, 6.678, 9.07], [11.947, 2.286, 5.889], [5.847, 9.018, 5.46], [7.168, 3.888, 6.088], [3.98, 10.084, 10.161], [8.606, 7.66, 2.124], [4.111, 5.63, 7.95], [5.819, 0.287, 12.703], [2.965, 1.922, 6.207], [2.304, 5.18, 10.908], [11.137, 0.334, 0.029], [3.385, 8.933, 5.652], [0.916, 1.012, 7.043], [9.342, 11.643, 0.789], [7.682, 10.726, 9.776], [3.882, 11.941, 11.83], [6.102, 1.843, 5.376], [11.325, 1.719, 3.571], [11.844, 9.395, 0.931], [5.914, 5.8, 6.531], [7.465, 8.412, 0.094], [6.051, 8.981, 9.534], [2.32, 10.355, 8.408]]}}, "structure_relaxed_by_dft": {"cubic_cell_side_angstrom": 12.766, "positions_angstrom": {"C": [[3.83, 6.822, 1.182], [3.029, 8.902, 11.259], [2.355, 4.484, 4.346], [0.205, 12.519, 0.124], [3.73, 5.341, 1.509], [3.94, 11.529, 3.134], [2.368, 1.857, 1.824], [0.879, 10.256, 6.137], [2.625, 7.601, 1.683], [2.363, 10.322, 6.385]], "H": [[0.44, 11.69, 12.219], [4.525, 10.752, 2.635], [3.27, 2.196, 2.334], [4.759, 7.241, 1.594], [2.877, 11.282, 3.073], [1.946, 5.28, 12.376], [0.335, 6.924, 3.901], [2.108, 5.494, 4.022], [1.996, 2.658, 1.18], [1.727, 7.301, 1.128], [2.788, 11.273, 6.028], [4.241, 11.591, 4.183], [2.014, 9.268, 11.458], [3.913, 6.945, 0.098], [1.586, 4.121, 5.03], [2.687, 5.017, 1.549], [4.122, 12.491, 2.652], [9.689, 0.16, 6.975], [2.95, 11.34, 0.095], [6.437, 9.365, 0.569], [3.548, 8.829, 12.218], [4.989, 11.966, 7.077], [0.517, 12.243, 1.132], [0.596, 12.159, 3.09], [2.611, 0.989, 1.213], [4.182, 5.091, 2.472], [12.739, 4.944, 2.55], [3.32, 4.489, 4.855], [2.436, 7.4, 2.74], [2.922, 8.777, 4.211], [1.606, 1.583, 2.557], [0.813, 0.612, 12.578], [4.451, 6.702, 3.784], [0.591, 9.439, 1.161], [2.742, 8.683, 1.571], [2.402, 3.82, 3.487], [2.955, 7.902, 10.822], [4.226, 4.721, 0.755]], "Si": [[11.37, 3.112, 9.957], [5.819, 6.774, 4.359], [11.827, 4.512, 6.527], [11.286, 9.627, 11.31], [7.635, 10.702, 5.22], [5.459, 2.695, 0.022], [4.629, 5.555, 10.375], [5.442, 3.293, 10.533], [11.104, 3.855, 12.214], [8.925, 4.95, 12.245], [1.023, 5.274, 7.507], [6.901, 0.015, 10.604], [8.468, 2.091, 0.843], [7.456, 5.651, 2.851], [8.952, 8.162, 7.422], [6.37, 7.161, 11.042], [2.628, 7.078, 6.999], [8.634, 4.262, 4.396], [0.558, 2.824, 8.671], [2.941, 0.669, 10.327], [0.714, 6.372, 9.653], [11.474, 7.308, 10.562], [11.985, 12.237, 3.667], [12.57, 11.729, 5.919], [2.343, 2.939, 10.128], [6.628, 7.908, 7.408], [9.228, 9.302, 3.883], [1.218, 8.258, 8.403], [10.676, 0.877, 10.53], [11.757, 11.628, 9.685], [7.236, 4.102, 0.918], [10.318, 4.523, 8.304], [12.393, 9.036, 6.824], [10.559, 5.639, 4.935], [8.753, 10.517, 7.538], [7.672, 3.421, 9.903], [9.814, 1.589, 6.566], [8.529, 3.123, 7.767], [5.025, 0.684, 7.294], [9.068, 1.848, 4.358], [1.249, 12.341, 9.0], [12.066, 6.097, 3.214], [10.934, 6.127, 12.486], [8.513, 1.626, 11.179], [10.638, 10.661, 2.485], [7.488, 0.087, 1.633], [10.95, 7.371, 1.617], [10.396, 7.956, 5.575], [8.961, 10.008, 11.744], [10.808, 2.285, 1.208], [2.949, 3.628, 7.928], [5.153, 1.151, 9.532], [8.055, 5.736, 10.263], [7.273, 0.261, 4.079], [11.068, 10.897, 7.535], [9.783, 6.691, 9.062], [11.954, 2.292, 5.782], [5.854, 8.965, 5.45], [7.081, 3.821, 6.1], [3.98, 10.094, 10.138], [8.644, 7.652, 2.141], [4.172, 5.647, 8.033], [5.842, 0.285, 12.686], [3.205, 1.814, 6.406], [2.332, 5.177, 10.947], [11.182, 0.342, 12.758], [3.394, 8.888, 5.614], [0.937, 1.027, 6.933], [9.373, 11.653, 0.754], [7.729, 10.713, 9.764], [3.891, 11.93, 11.852], [5.765, 1.83, 5.388], [11.239, 1.692, 3.515], [11.889, 9.404, 0.913], [5.923, 5.792, 6.532], [7.51, 8.415, 0.098], [6.062, 8.995, 9.527], [2.328, 10.351, 8.352]]}}, "notes_on_the_results": {"known_limit": "A later test found that the cells of amorphous Si₆₂H₃₀C₈ at 1.875 g/cm³ (a packing of 85) have partly unmixed. On average, Si is 95% of the atoms in a cell's richer half and 37% in the other, where a random mix would give about 69% and 55%. The means over the cells may therefore depend on their size, and needn't be a uniform film's. "}, "run_times": ["melt and quenches on learned NEPs in LAMMPS, and an anneal on PET-MAD-S 1.6, 6 runs (126 to 128 atoms): 5,557 to 6,686 s each on 4 vCPUs (AMD EPYC).", "r²SCAN+rVV10 relaxation in VASP, 6 runs (126 to 128 atoms): 854 to 1,135 s each on 16 vCPUs (AMD EPYC).", "r²SCAN response to a field in VASP, with no result, 2 runs: 98 to 106 s each on 16 vCPUs (AMD EPYC).", "r²SCAN+rVV10 elastic constants in VASP, 6 runs (126 to 128 atoms): 1,147 to 1,946 s each on 16 vCPUs (AMD EPYC).", "HSE06 levels in VASP, 4 runs (126 to 127 atoms): 118 to 148 s each on 16 vCPUs (AMD EPYC).", "r²SCAN optical spectrum in VASP, 4 runs (126 to 127 atoms): 479 to 748 s each on 16 vCPUs (AMD EPYC, Intel Xeon).", "r²SCAN response to a field in VASP, 2 runs (127 atoms): 1,504 to 1,892 s each on 16 vCPUs (AMD EPYC, Intel Xeon).", "r²SCAN+rVV10 force constants in VASP, 2 runs (127 atoms): 690 to 1,042 s each on 16 vCPUs (AMD EPYC, Intel Xeon)."]}